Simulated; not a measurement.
{"material": "amorphous B₂₆Si₂₆Al₂₅Ba₂₃ oxide", "family": "silicate glasses and oxynitrides", "design": {"base": "Si", "second": "B", "second_percent": 26, "third": "Al", "third_percent": 25, "fourth": "Ba", "fourth_percent": 23, "nitrogen": 0}, "nominal_atomic_percent": {"Al": 9.94, "B": 10.34, "Ba": 9.15, "O": 60.24, "Si": 10.34}, "method": "The learned potential PET-MAD-S 1.6 cooled 6 melts of about 98 atoms (starting temperature 4100 to 4400 K) at 110 to 120 K/ps, with its pressure corrected to DFT's, to 45% of their starting temperature, and then to 300 K in a few ps. r²SCAN+rVV10 then relaxed each glass's atoms and volume at 0 K. Springs kept the hot anions from pairing. So fast a quench leaves more disorder than a real glass has, and the composition may really crystallise or unmix. VASP then calculated the cells in r²SCAN+rVV10 at one k-point, without spin. A cell counts as relaxed if no force is over 0.15 eV/Å. A learned potential proposes how the ions follow a strain or a field, and directions in which it slides are pinned. That can leave one cell's modulus a fifth too high. The moduli are Voigt's averages, an upper bound. Neighbours are counted within 1.32 times the cation's usual distance to its three nearest anions, and their means are over the cations. The mean bond length averages each kind of bond's median. The formation energy is from the elements' crystals and molecules, whose runs had their own cutoff and k-meshes, with no correction. The electrons' responses are plain r²SCAN's. The spectrum is of independent electrons on a finer mesh, with the empty bands raised by HSE06's shift. Tauc's line is fitted where α is 30,000 to 200,000 per cm, and no gap is given where it ends well below the cells' lowest transitions. The index is at 633 nm, from ε∞ in a finite field, with that spectrum's dispersion.", "check_against_measurements": {"summary": "Against measurements on dense films and bulk glasses of oxides and oxynitrides, this method's mean error, and its root-mean-square error in a change, were: density 1% low and 5% (45 cases); Young's modulus 18% low and 21% (29 cases); index 1% high and 3% (34 cases); dielectric constant κ 3% low and 37% (76 cases); Tauc gap 13% low and 23% (31 cases, and 1 with no value). Over amorphous materials of all sorts, they were 1% high and 2% for 50 bond lengths, and 1% high and 13% for 53 coordination numbers. No formation energy or thermal conductivity was compared.", "properties": {"density": {"bar": "met", "least_change_taken_as_resolved": "12%"}, "Young's modulus": {"bar": "missed, with an error in a change of 21% (23% among films), against a bar of 11% and 64% for predicting no change", "least_change_taken_as_resolved": "26%"}, "refractive index": {"bar": "missed, with an error in a change of 4.1% among films, against a bar of 3.5% and 19% for predicting no change", "least_change_taken_as_resolved": "7%"}, "dielectric constant κ": {"bar": "missed, with an error in a change of 37% (45% among films), against a bar of 15% and 90% for predicting no change", "least_change_taken_as_resolved": "57%"}, "Tauc gap": {"bar": "missed, with an error in a change of 23%, against a bar of 9% and 39% for predicting no change", "least_change_taken_as_resolved": "26%"}, "mean bond length": {"bar": "missed, with an error in a change of 2.7% among films, against a bar of 2% and 22% for predicting no change", "least_change_taken_as_resolved": "4%"}, "mean coordination number": {"bar": "missed, with an error in a change of 13% (15% among films), against a bar of 10% and 69% for predicting no change", "least_change_taken_as_resolved": "17%"}}}, "density_g_per_cm3": {"mean": 3.4, "standard_error": 0.075, "cells": 6}, "youngs_modulus_gpa": {"mean": 53.962, "standard_error": 3.827, "cells": 6}, "refractive_index": {"mean": 1.596, "standard_error": 0.013, "cells": 4}, "static_dielectric_constant": {"mean": 7.567, "standard_error": 0.23, "cells": 4}, "tauc_gap_ev": {"mean": 6.307, "standard_error": 0.097, "cells": 4}, "mean_coordination": {"mean": 4.745, "standard_error": 0.093, "cells": 6}, "mean_bond_length_angstrom": {"mean": 2.099, "standard_error": 0.018, "cells": 6}, "formation_energy_ev_per_atom": {"mean": -3.051, "standard_error": 0.005, "cells": 6}, "reuss_lower_bound_on_youngs_modulus_gpa": 40.012, "neighbours": {"Al": {"O": {"number": 4.271, "median_distance_angstrom": 1.767}}, "B": {"O": {"number": 3.033, "median_distance_angstrom": 1.377}}, "Ba": {"O": {"number": 8.019, "median_distance_angstrom": 2.866}}, "O": {"Al": {"number": 0.708, "median_distance_angstrom": 1.767}, "B": {"number": 0.52, "median_distance_angstrom": 1.377}, "Ba": {"number": 1.216, "median_distance_angstrom": 2.866}, "Si": {"number": 0.688, "median_distance_angstrom": 1.628}}, "Si": {"O": {"number": 4.016, "median_distance_angstrom": 1.628}}}, "spectrum": {"note": "Near and below the gap it includes the defect states that so fast a quench leaves.", "photon_energy_ev": [5.3, 5.8, 6.3, 6.8, 7.3, 7.8, 8.3, 8.8, 9.3], "epsilon_2": [0.004, 0.011, 0.047, 0.116, 0.26, 0.53, 0.903, 1.32, 1.741]}, "notes_on_the_results": {"remarks": ["HSE06's highest filled and lowest empty levels at Γ, which may be a defect's, lie 5.04, 4.99, 5.29, 5.33 eV apart in the cells. It puts the six levels on each side of the gap 1.09 eV further apart, on average, than r²SCAN does.", "Tauc's line is fitted to the cells' mean r²SCAN spectrum of independent electrons, raised by that much, where α is 30,000 to 200,000 cm⁻¹. α first reaches 10,000 cm⁻¹ at 6.45 eV and 100,000 cm⁻¹ at 7.75 eV.", "The cells' own indices are 1.631, 1.591, 1.571, 1.592, and those cells' mean density is 3.308 g/cm³."]}, "run_times": ["melt and quench on the learned potential PET-MAD-S 1.6 (with VASP's single points, to correct its pressure), 6 runs (98 to 101 atoms): 8,030 to 15,821 s each on 4 vCPUs (AMD EPYC).", "r²SCAN+rVV10 relaxation in VASP, 6 runs (98 to 101 atoms): 317 to 1,574 s each on 16 vCPUs (AMD EPYC).", "r²SCAN response to a field in VASP, 4 runs (98 to 101 atoms): 1,480 to 4,605 s each on 16 vCPUs (AMD EPYC).", "r²SCAN+rVV10 force constants in VASP, 4 runs (98 to 101 atoms): 437 to 601 s each on 16 vCPUs (AMD EPYC).", "r²SCAN+rVV10 elastic constants in VASP, 6 runs (98 to 101 atoms): 736 to 1,916 s each on 16 vCPUs (AMD EPYC, Intel Xeon).", "HSE06 levels in VASP, 4 runs (98 to 101 atoms): 160 to 342 s each on 16 vCPUs (AMD EPYC, Intel Xeon).", "r²SCAN optical spectrum in VASP, 4 runs (98 to 101 atoms): 662 to 1,482 s each on 16 vCPUs (AMD EPYC)."]}